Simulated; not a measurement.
{"formula": "Hf2ZrPd4P4", "space_group": "Pm", "property": "relaxed structure and formation energy", "method": {"name": "r²SCAN", "program": "dft", "known_error": "On compounds other than oxides and halides in our tests, it missed measured formation enthalpies by 0.06 eV per atom and volumes by 1.6% on average. Its competing phases and elements may have used any of our builds. Put on one zero, their energies agreed within 0.13 meV per atom in nine of ten, but about one magnetic run in fifty ended in another state."}, "notes": ["A learned potential took the relaxation's first steps, and DFT finished it. No distortion of lower symmetry was looked for, except any that an order of spins or orbitals brings, so the crystal may be unstable against one.", "The values with spin–orbit coupling rest on a further run, with no atom moved. All the others leave it out.", "The hull is built from a list of measured and predicted phases of these elements, in the same method. Most of those were relaxed by a learned potential and then loosely by DFT, which in a few left the potential's cell as it was.", "In our tests the cohesive energies of 22 transition metals missed by 0.4 eV per atom on average, and a compound carries its elements' errors in proportion.", "The states at the Fermi level are averaged over about 0.1 eV.", "A label such as Hf1 counts that element's sites, in the structure's order.", "Our list of phases has no other structure of this formula, so none was compared."], "structure": {"cell": {"a": 6.494, "b": 3.787, "c": 7.46, "beta": 90.57}, "sites": [["Hf", "1a", 0, 0, 0], ["Hf", "1b", 0.4306, 0.5, 0.4841], ["Zr", "1a", 0.5025, 0, 0.8542], ["Pd", "1a", 0.1117, 0, 0.6059], ["Pd", "1a", 0.6121, 0, 0.2342], ["Pd", "1b", 0.3221, 0.5, 0.1126], ["Pd", "1b", 0.8197, 0.5, 0.7255], ["P", "1a", 0.2008, 0, 0.2967], ["P", "1a", 0.709, 0, 0.5457], ["P", "1b", 0.2115, 0.5, 0.7973], ["P", "1b", 0.7256, 0.5, 0.0451]], "relaxed_in": "r²SCAN", "before_relaxation": {"source": "a calculated one from the Open Quantum Materials Database", "space_group": "Pm", "cell": {"a": 6.503, "b": 3.805, "c": 7.508, "beta": 90.63}, "sites": [["Hf", "1a", 0, 0, 0], ["Hf", "1b", 0.4308, 0.5, 0.4873], ["Zr", "1a", 0.5022, 0, 0.8562], ["Pd", "1a", 0.1119, 0, 0.6066], ["Pd", "1a", 0.6139, 0, 0.2374], ["Pd", "1b", 0.3207, 0.5, 0.1165], ["Pd", "1b", 0.8201, 0.5, 0.7269], ["P", "1a", 0.1994, 0, 0.298], ["P", "1a", 0.7096, 0, 0.5481], ["P", "1b", 0.211, 0.5, 0.8], ["P", "1b", 0.7247, 0.5, 0.0464]]}}, "values": {"formation_energy_eV_per_atom": -1.024, "energy_above_hull_meV_per_atom": 12, "cohesive_energy_eV_per_atom": 5.42, "band_gap_eV": 0.0, "states_at_fermi_level_per_eV_per_atom": 0.1, "unenhanced_sommerfeld_coefficient_mJ_per_K2_per_mol_of_atoms": 0.23, "density_g_per_cm3": 9.03, "volume_Å3_per_atom": 16.68, "magnetic_order": "none", "formation_energy_with_spin_orbit_eV_per_atom": -1.02, "band_gap_with_spin_orbit_eV": 0.0, "states_at_fermi_level_with_spin_orbit_per_eV_per_atom": 0.1, "dimensions_of_bonding": 3, "is_polar": true, "nearest_neighbours_Å": {"Pd–P": 2.38, "Hf–P": 2.56, "Zr–P": 2.67}, "neighbours": {"Hf1": "5 P (1 at 2.56, 2 at 2.62 and 2 at 2.79 Å), 6 Pd at 2.94 to 3.08 Å and 2 Zr at 3.40 and 3.45 Å", "Hf2": "5 P (2 at 2.65, 1 at 2.75 and 2 at 2.78 Å), 6 Pd at 2.85 to 3.09 Å and 2 Zr at 3.38 Å", "Zr": "5 P (1 at 2.67, 2 at 2.71 and 2 at 2.77 Å), 6 Pd at 2.92 to 3.13 Å and 4 Hf (2 at 3.38, 1 at 3.40 and 1 at 3.45 Å)", "Pd1": "4 P (1 at 2.38, 2 at 2.46 and 1 at 2.65 Å), 2 Pd at 2.83 Å, 3 Hf (2 at 2.96 and 1 at 3.04 Å) and 1 Zr at 3.13 Å [PdP₄ tetrahedron, uneven bonds, angles 95 to 120°]", "Pd2": "4 P (1 at 2.40, 2 at 2.48 and 1 at 2.72 Å), 2 Pd at 2.81 Å, 3 Hf (2 at 2.91 and 1 at 3.08 Å) and 1 Zr at 2.92 Å [PdP₄ tetrahedron, uneven bonds, angles 95 to 118°]", "Pd3": "4 P (1 at 2.45, 2 at 2.47 and 1 at 2.67 Å), 2 Pd at 2.81 Å, 3 Hf (1 at 2.85 and 2 at 2.94 Å) and 2 Zr at 2.95 Å [PdP₄ tetrahedron, angles 96 to 116°]", "Pd4": "4 P (2 at 2.43, 1 at 2.47 and 1 at 2.60 Å), 2 Pd at 2.83 Å, 2 Zr at 2.96 Å and 3 Hf (2 at 3.02 and 1 at 3.09 Å) [PdP₄ tetrahedron, angles 93 to 117°]", "P1": "4 Pd (1 at 2.38, 2 at 2.47 and 1 at 2.72 Å) and 3 Hf (1 at 2.56 and 2 at 2.78 Å)", "P2": "4 Pd (1 at 2.40, 2 at 2.43 and 1 at 2.65 Å), 2 Hf at 2.65 Å and 1 Zr at 2.67 Å", "P3": "4 Pd (1 at 2.45, 2 at 2.46 and 1 at 2.60 Å), 2 Zr at 2.71 Å and 3 Hf (1 at 2.75 and 2 at 2.79 Å)", "P4": "4 Pd (1 at 2.47, 2 at 2.48 and 1 at 2.67 Å), 2 Hf at 2.62 Å and 2 Zr at 2.77 Å"}, "shortest_distances_of_other_pairs_Å": {"Hf–Hf": 3.79, "Zr–Zr": 3.79}, "lowest_mixture_of_other_formulas": [{"formula": "Zr5Pd9P7", "space_group": "Amm2", "share_of_atoms": 0.382, "formation_energy_eV_per_atom": -1.007, "structure_is_from": "the Materials Project"}, {"formula": "HfP", "space_group": "P6_3/mmc", "share_of_atoms": 0.349, "formation_energy_eV_per_atom": -1.437, "structure_is_from": "the Materials Project"}, {"formula": "Pd3P", "space_group": "Pnma", "share_of_atoms": 0.218, "formation_energy_eV_per_atom": -0.509, "structure_is_from": "the Materials Project"}, {"formula": "HfPd5P", "space_group": "P4/mmm", "share_of_atoms": 0.051, "formation_energy_eV_per_atom": -0.747, "structure_is_from": "Alexandria"}], "energy_above_that_mixture_meV_per_atom": 12}, "notes_on_the_results": {"notes": ["Through its 5 P, Hf1 shares edges with 2 Hf, 2 Zr and 6 Pd, and corners with 4 Hf (Hf–P–Hf 135 to 136°), 4 Zr and 8 Pd. Through its 5 P, Hf2 shares edges with 2 Hf, 2 Zr and 6 Pd, and corners with 4 Hf (Hf–P–Hf 135 to 136°) and 8 Pd. Through its 5 P, Zr shares edges with 4 Hf, 2 Zr and 6 Pd, and corners with 4 Hf and 8 Pd. Through its 4 P, each Pd shares edges with 3 Hf, 1 to 2 Zr and 2 Pd, and corners with 3 to 5 Hf, 0 to 3 Zr and 8 Pd (Pd–P–Pd 100 to 129°).", "The formation energy is relative to hcp Hf, ω-Zr (lower in r²SCAN than its usual form), fcc Pd (ferromagnetic in r²SCAN, unlike the real metal; the moments lower that metal by about 10 meV per Pd atom) and black P (measured enthalpies usually start from red P or else from white P, which lies higher).", "No lower state came from starting with parallel spins.", "It has no gap, as the valence and conduction bands overlap, by at least 0.32 eV.", "With spin–orbit coupling it has no gap, as the valence and conduction bands overlap by at least 0.31 eV. Without it there is none, as they overlap by at least 0.32 eV. The two overlaps come from different k-points, so a change in them needn't all be the coupling's."]}, "run_times": {"relaxation_and_ground_state": ["The learned potential PET-MAD, first guess at the structure, which DFT may not use (11 atoms): 11 s on 4 vCPUs (AMD EPYC).", "r²SCAN single point, 2 runs (11 atoms): 18 s (168 k-points, light settings) and 22 s (54 k-points, spin-polarised) on 4 vCPUs (AMD EPYC).", "r²SCAN single point, 3 runs (11 atoms): from 12 s (168 k-points, spin-polarised, light settings) to 16 s (480 k-points) on 16 vCPUs (AMD EPYC), summing to 40 s.", "r²SCAN relaxation (11 atoms, 210 k-points, 7 steps): 17 s on 16 vCPUs (AMD EPYC).", "r²SCAN single point with band energies, 4 runs (11 atoms, 240 k-points): from 12 s (bands at 25 k-points) to 56 s (bands at 1,109 k-points) on 16 vCPUs (AMD EPYC), summing to 1.8 min.", "r²SCAN single point with density of states (11 atoms, 96 k-points, 768-point k-mesh for the density of states): 18 s on 16 vCPUs (AMD EPYC).", "r²SCAN+SOC single point with density of states (11 atoms, 96 k-points, 768-point k-mesh for the density of states): 50 s on 16 vCPUs (AMD EPYC).", "r²SCAN+SOC single point with band energies (11 atoms, 96 k-points, bands at 16 k-points): 25 s on 16 vCPUs (AMD EPYC).", "Together these used 71 vCPU-minutes."]}}